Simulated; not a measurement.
{"fragment": "CHOH", "formula": "CH2O", "covered_by": "PhMe*, 2 in the cell, or 1.1 a nm²", "abbreviations": {"PhMe": "toluene, C7H8"}, "face": "Mo(110)", "about": "Part of a network of reactions for the thermal atomic layer deposition of Mo on itself. The slab was cut from the crystal at rev-vdW-DF2's lattice (a = 3.149 Å), and is 6.7 Å thick, with its lowest 50% of atoms held. In rev-vdW-DF2's tests of this slab with Cl, CO and an adatom, a finer k-mesh than the energies' moved an energy of adsorption by up to 0.03 eV (1.5%), a wider cell (where the site was the same) by 0.02 eV (0.8%), and more held layers by 0.02 eV (0.9%), where the percentages are of those energies' mean size. ", "method": "Plane-wave PAW DFT in our DFT code. rev-vdW-DF2 made the structures and vibrations, from starts that learned potentials proposed, and r²SCAN+rVV10, optB88-vdW and RPBE are single points on those structures. optB88-vdW is close kin to rev-vdW-DF2, so their agreement shows little. RPBE has no dispersion, so it binds large fragments too weakly, to the slab and to each other. A star marks what is adsorbed. Energies are electronic, with no zero-point energy unless they say so. PET-MAD ran with D3 dispersion. The slab is Mo100, with its lowest 50 atoms held, in a cell of 1.75 nm² by 25 Å, with a dipole correction. Its k-mesh is 2×2 shifted for structures and 3×3 for energies, which are extrapolated from a Gaussian smearing of 0.2 eV. Each energy had a search for lower electronic states. rev-vdW-DF2's also tested for a magnet, and the other methods have spin only where it found one. In a bond or a structure the slab's atoms are marked (s) and the layer's (l), and z is from the slab's highest atom under the layer alone. Atoms count as bonded within 1.22 times the sum of their covalent radii plus 0.1 Å, and hollows of different stacking aren't told apart. Wavenumbers are with the slab held still, so by the reduced mass the stretch of a bond to one of its atoms is too low, by up to about half where that atom is much the lighter. The layer is held still too, so the stretch of a heavy atom's bond to one of its light atoms can be several times too low. The layer's copies are spectators, and whatever the equation names is added to them. Every structure has that same count, which stay whole on the slab but are arranged anew, and its energy is taken against the layer alone, as its own search arranged it, which needn't be the lowest way. What is added can squeeze the spectators into the rest of a small cell, which can cost more than on a wide face at this coverage. Only a metal atom that is added, bare or in a complex, may bond to spectators, and not if one of its ligands is their like. Any other bond to one counts as another species, and so as another step. Whether such a layer would form, or last at a process's temperature, isn't tested here.", "the_layer_alone_in_rev-vdW-DF2": {"copies_by_their_bonds": {"C to 1 Mo (×3); C to 2 Mo (×2); C to 3 Mo": 2}}, "known_errors": ["Against 9 binding energies of H, O and small molecules on Ru, Rh and Ir, derived from measurements, the mean absolute error was 0.33 eV (29% of the mean size) in rev-vdW-DF2, 0.49 (43%) in r²SCAN+rVV10, 0.33 (29%) in optB88-vdW and 0.29 (25%) in RPBE. In rev-vdW-DF2, all of them were too strong. RPBE's error is mostly that of NH₃ and two alkanes, which it binds too weakly or not at all. In rev-vdW-DF2, 7 differences between them of over 0.2 eV (0.61 on average) were 25% off, and 100% had the right sign. So rev-vdW-DF2 missed our pass mark (0.2 eV and 25%, with differences under 50% off and 85% right in sign). Trends between faces are barely tested. No measured case had a halogen, a precursor or a large ligand, or was on Mo or a compound.", "That check is of clean faces. Among spectators only two values were checked, water's binding among O on Ru and CO's barrier to burning among O on Rh (with 0.44 of a layer, against the measured 0.5), and the mean absolute error was 0.18 eV (20% of the mean size) in rev-vdW-DF2, 0.33 (37%) in r²SCAN+rVV10, 0.18 (21%) in optB88-vdW and 0.27 (30%) in RPBE. These are too few for a pass.", "A lower arrangement may exist. A fragment that is no step's reactant has seldom had such a start.", "Of 161 random states and tops on covered faces, a search twice as long from another seed found one lower by over 0.1 eV for 29 (18%), by 1.12 eV at most, and only a higher one for 25. It found one for 1 of the 2 that had none.", "In 14 random cases with no spin in the narrower cells, VASP's r²SCAN+rVV10 gave the saddles' heights over their two ends within 0.008 eV of this program's on average (1.0% of their mean size), and 0.04 eV at worst."], "search": "The learned potential PET-MAD relaxed 73 starts, and then 32 changes to the lowest. Some were set aside, as a spectator broke up (1 start). Another learned potential relaxed the lowest again. DFT relaxed 4 of the proposed structures.", "reaction": "CH4(g) + H2O(g) → CHOH* + 2 H2(g)", "its_energy_eV": {"covered": {"rev-vdW-DF2": 1.08, "r²SCAN+rVV10": 1.13, "optB88-vdW": 1.12, "RPBE": 1.86, "range": "0.78 eV, 60% of their mean size (0.05 eV without RPBE)", "signs": "agree"}, "clean": {"rev-vdW-DF2": 0.97, "r²SCAN+rVV10": 1.02, "optB88-vdW": 0.99, "RPBE": 1.75}}, "rise_from_the_clean_face_eV": {"rev-vdW-DF2": 0.12, "r²SCAN+rVV10": 0.11, "optB88-vdW": 0.13, "RPBE": 0.11, "range": "0.02 eV, 17% of their mean size (0.02 eV without RPBE)", "signs": "agree"}, "in_rev-vdW-DF2": {"bonded": "C to 3 Mo; H to 1 Mo", "bonded_on_the_clean_face": "C to 3 Mo; H to 1 Mo; O to 1 Mo", "bonds_to_the_slab_Å": {"C1–Mo(s)": [2.14, 2.2, 2.45], "H2–Mo(s)": [1.92]}, "own_bonds_Å": {"C1–H2": 1.24, "C1–O3": 1.41, "O3–H4": 0.98}, "bader_charge_e": -0.83, "bader_charges_e": {"C1": -0.24, "H2": -0.09, "O3": -1.05, "H4": 0.55}, "work_function_eV": {"the_layer_alone": 3.99, "with_it": 3.99}, "wavenumbers_cm-1": "65 144 246 285 330 409 635 973 1182 1419 1649 3575", "to_the_nearest_spectators_Å": ["O3–H(l) 2.44", "H4–H(l) 2.82"], "structure_Å": "C1 0.00 0.00 1.33; H2 0.23 -1.21 1.46; O3 -0.20 0.36 2.68; H4 0.33 1.17 2.84; Mo(s) -0.79 -1.44 -0.14; Mo(s) -1.66 1.08 -0.11; Mo(s) 1.07 1.14 -0.12; H(l) -2.63 0.43 2.49; H(l) -0.16 3.85 2.14"}, "notes": ["Some of the clean face's values are from a cell of another width."], "doubts": ["Some of these results are doubtful; see the notes after them."], "notes_on_the_results": {"doubts": ["In rev-vdW-DF2 1 of 5 starts of CHOH* on the clean face didn't stay as they were. The lowest of those became COH* + H*, 0.67 eV below the given state, which may be short-lived."]}, "run_times": ["a search for a fragment's layers with the learned potential PET-MAD (175 atoms): 1,630 s on 16 vCPUs (AMD EPYC).", "anneals by molecular dynamics, and relaxations with a learned potential, and not DFT (130 atoms): 56 s on one shared H100.", "relaxations with a learned potential, and not DFT, 2 runs (130 to 134 atoms): 1 to 2 s each on one shared H100.", "rev-vdW-DF2 relaxation of a slab in our DFT code, 8 runs (130 to 134 atoms): 225 to 447 s each on 16 vCPUs (AMD EPYC, Intel Xeon).", "rev-vdW-DF2 single point on a slab in our DFT code, with a search for lower electronic states, 4 runs (130 to 134 atoms): 67 to 900 s each on 16 vCPUs (AMD EPYC, Intel Xeon).", "a search for a fragment's poses with the learned potential PET-MAD (104 atoms): 204 s on 16 vCPUs (Intel Xeon).", "a search for a fragment's poses among spectators with the learned potential PET-MAD (134 atoms): 351 s on 16 vCPUs (AMD EPYC).", "r²SCAN+rVV10 single point on a slab in our DFT code, with a search for lower electronic states, 2 runs (130 to 134 atoms): 367 to 1,032 s each on 16 vCPUs (AMD EPYC, Intel Xeon).", "optB88-vdW single point on a slab in our DFT code, with a search for lower electronic states, 2 runs (130 to 134 atoms): 108 to 403 s each on 16 vCPUs (AMD EPYC, Intel Xeon).", "RPBE single point on a slab in our DFT code, with a search for lower electronic states, 2 runs (130 to 134 atoms): 109 to 120 s each on 16 vCPUs (AMD EPYC, Intel Xeon).", "rev-vdW-DF2 force constants of an adsorbate by finite differences in our DFT code (134 atoms): 1,249 s on 16 vCPUs (Intel Xeon)."]}